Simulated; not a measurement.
{"formula": "Pa2OBr8", "space_group": "Immm", "property": "electric field gradients and quadrupole couplings", "method": {"name": "r²SCAN+rVV10", "program": "dft", "known_error": "In our tests on 74 crystals, 83 quadrupole couplings of various elements lay typically 10% from the measured ones, and within 25% four times in five, though small ones can be far off."}, "notes": ["The gradients are for atoms at rest. Vzz is the tensor's principal value of largest size. A coupling is the size of eQVzz/h, for the isotope's tabulated quadrupole moment Q (Stone, IAEA, INDC(NDS)-0833, 2021). A site's number counts its element's sites in the structure's order. The gradients are calculated with harder PAW data than usual, which can change the gradients at elements other than Pa by about a tenth.", "Spin–orbit coupling is left out, which can move the gradients at and beside Pa. In our tests it moved some heavy elements' by next to nothing, and Bi's in Bi₂Se₃ by over half.", "The remaining notes are on the crystal's structure and ground state.", "Few compounds of Pa have been made, so a missing competing phase is likelier than usual.", "Where empty 5f levels set the gap, that in r²SCAN+rVV10 can be far narrower than a hybrid functional's, and we haven't tested it against measurement.", "With spin–orbit coupling a gap in r²SCAN+rVV10 is usually too narrow, so it needn't be nearer the real one than the gap without."], "caution": "Some of these results are doubtful; see the notes after them.", "values": {"sites": {"Pa": {"Vzz_1e21_V_per_m2": 46.4, "asymmetry": 0.44, "Vzz_axis": "along a"}, "O": {"Vzz_1e21_V_per_m2": -1.61, "asymmetry": 0.28, "isotope": "17O", "quadrupole_coupling_size_MHz": 0.995, "highest_NQR_line_MHz": 0.294}, "Br1": {"Vzz_1e21_V_per_m2": 7.89, "asymmetry": 0.89, "isotope": "79Br", "quadrupole_coupling_size_MHz": 58.9, "highest_NQR_line_MHz": 33.1}, "Br2": {"Vzz_1e21_V_per_m2": 21.1, "asymmetry": 0.01, "isotope": "79Br", "quadrupole_coupling_size_MHz": 157, "highest_NQR_line_MHz": 78.6}, "Br3": {"Vzz_1e21_V_per_m2": -8.43, "asymmetry": 0.9, "isotope": "79Br", "quadrupole_coupling_size_MHz": 62.9, "highest_NQR_line_MHz": 35.5}}}, "structure": {"cell": {"a": 5.705, "b": 10.608, "c": 13.485}, "sites": [["Pa", "4i", 0, 0, 0.1528], ["O", "2a", 0, 0, 0], ["Br", "4i", 0, 0, 0.3502], ["Br", "4j", 0.5, 0, 0.143], ["Br", "8l", 0, 0.2505, 0.1446]], "relaxed_in": "r²SCAN+rVV10", "starting_structure": "a calculated one from the Alexandria database"}, "ground_state": {"method": "r²SCAN+rVV10", "program": "dft", "energy_above_hull_meV_per_atom": 78, "magnetic_order": "none"}, "notes_on_the_results": {"notes": ["Where the asymmetry is near 1, Vzz's sign and axis say little.", "The remaining notes are on the crystal's structure and ground state.", "The crystal's relaxation moved far from the starting structure."]}, "run_times": {"this_property": ["r²SCAN+rVV10 single point with electric field gradients (11 atoms, 135 k-points, 800 eV cutoff): 90 s on 16 vCPUs (Intel Xeon)."]}}